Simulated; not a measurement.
{"formula": "Ca4SbBr5", "space_group": "C2/m", "property": "Bader charges", "method": {"name": "r²SCAN+rVV10, with Bader's analysis of the density", "program": "our DFT code", "known_error": "In our tests on over 100 crystals, our DFT code's and VASP's mean charges of an element differed by 0.01 e in the median, and by about 0.3 e at most, in perchlorates, where our DFT code's match a calculation with all the electrons."}, "notes": ["A Bader charge is not an oxidation state: in a salt it's usually smaller, and in an alloy it also counts how the atoms share the space.", "Our own script averages the atoms' charges, and gives any maximum of the density on a bond between two like atoms of a non-metal or metalloid to those atoms.", "The values leave out spin–orbit coupling.", "The remaining notes are on the crystal's structure and ground state.", "The gap of a halide in r²SCAN+rVV10 is typically 25 to 35% too narrow, by our tests."], "structure": {"cell": {"a": 18.497, "b": 4.33, "c": 8.466, "beta": 106.35}, "sites": [["Ca", "4i", 0.1704, 0, 0.1151], ["Ca", "4i", 0.495, 0, 0.7476], ["Sb", "2a", 0, 0, 0], ["Br", "2c", 0, 0, 0.5], ["Br", "4i", 0.3317, 0, 0.138], ["Br", "4i", 0.3283, 0, 0.6557]], "relaxed_in": "r²SCAN+rVV10", "starting_structure": "a calculated one from the Alexandria database"}, "values": {"mean_charges_e": {"Ca": 1.51, "Sb": -1.93, "Br": -0.82}, "mean_basin_volumes_Å3": {"Ca": 14.5, "Sb": 48.2, "Br": 42.7}}, "ground_state": {"method": "r²SCAN+rVV10", "program": "our DFT code", "energy_above_hull_meV_per_atom": 15, "magnetic_order": "none"}, "run_times": {"this_property": ["Our DFT code, r²SCAN+rVV10 single point with Bader charges (10 atoms, 135 k-points): 7 s on 16 vCPUs (AMD EPYC)."]}}